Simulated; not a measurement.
{"formula": "SrTaF7", "space_group": "P2_1/m", "property": "point defect", "of": {"defect": "O on F's site", "site": ["F", "4f", 0.1923, 0.0758, 0.6412]}, "method": {"name": "r²SCAN supercell at one k-point, searched from several starting structures in PBEsol, corrected for its size, and set against HSE06's band edges", "program": "VASP 6.6.1, with our DFT code for the band edges and the permittivity, and pydefect 0.10.1 for the correction", "known_error": "Twenty-four acceptors' levels were 0.26 eV from measured ones on average, and mostly too deep; formation energies were 0.5 eV off for Schottky and Frenkel pairs, nearly all in halides, and a like calculation of neutral oxygen vacancies was 0.8 eV off."}, "notes": ["The remaining notes are on the crystal's structure and ground state.", "The gap of a halide in r²SCAN is typically 25 to 35% too narrow, by our tests."], "caution": "Some of these results are doubtful; see the notes after them.", "structure": {"cell": {"a": 4.875, "b": 7.218, "c": 6.718, "beta": 94.29}, "sites": [["Sr", "2e", 0.031, 0.25, 0.3169], ["Ta", "2e", 0.4644, 0.25, 0.7817], ["F", "2e", 0.1671, 0.25, 0.9542], ["F", "2e", 0.5837, 0.25, 0.5053], ["F", "2e", 0.649, 0.25, 0.0514], ["F", "4f", 0.1923, 0.0758, 0.6412], ["F", "4f", 0.3239, 0.5264, 0.2155]], "relaxed_in": "r²SCAN", "starting_structure": "a calculated one from the Materials Project"}, "values": {"host_band_gap_eV": 7.85, "stable_charges": [2, 1, 0, -1], "transition_levels": [{"charges": "+2/+1", "above_valence_band_eV": 1.62, "below_conduction_band_eV": 6.23}, {"charges": "+1/0", "above_valence_band_eV": 1.62, "below_conduction_band_eV": 6.23}, {"charges": "0/-1", "above_valence_band_eV": 3.74, "below_conduction_band_eV": 4.11}], "formation_energy_with_fermi_level_at_valence_band_top_eV": {"+2": -1.31, "+1": 0.31, "0": 1.93, "-1": 5.67}, "formation_energy_with_fermi_level_in_mid_gap_eV": 1.75, "growth_for_these_energies": {"favours_the_defect": "most", "chemical_potentials_from_elements_at_0_K_eV": {"O": -1.1, "F": -2.7}, "in_equilibrium_with": ["O₂ gas at 1000 K and 1 bar", "solid SrF₂ from the Materials Project", "solid TaO₂F from our own calculations"]}, "unpaired_electrons": {"+2": 1, "+1": 0, "0": 1, "-1": 0}, "capture_of_a_carrier": {"charge_before": 0, "captures": "electron", "zero_phonon_line_eV": 4.11, "relaxation_energy_eV": 2.08, "mean_phonon_energy_meV": 45, "huang_rhys_factor": 46.1, "classical_barrier_to_nonradiative_capture_eV": 0.49, "emission_peak_if_radiative_eV": 2.03, "emission_width_at_300_K_eV": 0.86}}, "ground_state": {"method": "r²SCAN", "program": "our DFT code", "energy_above_hull_meV_per_atom": 0, "magnetic_order": "none"}, "notes_on_the_results": {"notes": ["Charges from +3 to −1 were calculated, in a supercell of 72 atoms whose images lie 9.9 Å apart. There, at one mean-value k-point, away from Γ, VASP relaxed 16 defect structures with PBEsol, and then, with r²SCAN, the best at each charge that the defect held. A relaxation stops, often at its first step in the second functional, once it is predicted to gain under 4 meV more in the first or 8 meV in the second, and that gain is counted. One that runs out of steps may have up to 50 meV left. The size correction (after Kumagai and Oba) uses a static permittivity of 7.7 to 8.6 by axis. Of three sites it is on the one that is lowest at a charge of −1, by 0.05 and 0.17 eV in PBEsol. Its other charges were started only there, and on another site its levels may differ. Of the five sites that F has, only three were calculated.", "Aligned by the mean electrostatic potential, HSE06's valence-band top lies 1.09 eV below r²SCAN's, and its conduction-band bottom 0.49 eV above r²SCAN's, whose gap is 6.26 eV with the supercell's settings. These values leave out spin–orbit coupling, which narrows the ground state's gap by 0.04 eV. Unless it is said below, a deep level stays put while those edges move, so its depth changes by that edge's shift.", "At a charge of −1, it has 1 Ta at 1.82 Å and 2 Sr at 2.46 to 2.60 Å, where F had 1 Ta at 2.01 Å and 2 Sr at 2.59 to 2.62 Å. At a charge of 0, with one unpaired electron and 84% of the atoms' spin on one O, it has 1 Ta at 2.02 Å, 1 F at 2.40 Å and 2 Sr at 2.62 Å, where F had 1 Ta at 2.01 Å, 1 F at 2.46 Å and 2 Sr at 2.59 to 2.62 Å. At a charge of +1, it has 1 F at 1.48 Å, 1 Ta at 2.08 Å and 1 Sr at 2.73 Å, where F had 1 Ta at 2.01 Å and 2 Sr at 2.59 to 2.62 Å (of which 1 Sr is now 2.83 Å away), and one F atom has moved 1.1 Å towards the defect's site. At a charge of +2, with one unpaired electron and 75% of the atoms' spin on one O, it has 1 F at 1.39 Å and 1 Sr at 2.76 Å, where F had 1 Ta at 2.01 Å and 2 Sr at 2.59 to 2.62 Å (of which 1 Sr is now 3.46 Å away and 1 Ta is now 2.47 Å away), and lies 0.6 Å off the site, and 2 F atoms have moved 1.2 to 1.5 Å off their sites.", "At a charge of 0 the defect can capture an electron from the conduction-band bottom, which frees 4.11 eV. The atoms then move, by 4.8 amu^½ Å in mass-weighted distance, and give 2.08 eV to phonons, so the emission peaks at 2.03 eV. Of that relaxation, 0.59 eV is the correction for the cell's size, mostly for the ions' polarisation beyond it. The motion and its forces are only those within the cell. By the forces that set off that motion, the phonons' mean energy is 45 meV, and so the Huang–Rhys factor is 46. That makes the band 0.72 eV wide at half its height in the cold, and 0.86 eV at 300 K. The two states' parabolas cross 0.49 eV up, which is the classical barrier to capture without light. Any error in HSE06's gap passes into these energies. Stiff modes rule the phonons' mean energy, so the Huang–Rhys factor is a lower bound. The electron is taken from its band's edge, though by this method it first traps itself in this crystal, by 1.27 eV, which would lower the zero-phonon line by as much. In our tests in GaN, this method's emission peaks were 0.15 to 0.9 eV too low.", "With the Fermi level at the valence-band top, the formation energy is 1.06 eV at a charge of +3. By these runs that charge is never stable, and in a larger cell the defect may not keep it.", "F₂ and O₂ are taken as no richer than at 1000 K and 1 bar, and all else is at 0 K. With the Fermi level less than 0.65 eV above the valence-band top, or less than 2.18 eV below the conduction-band bottom, its energy is below zero, so it would form until it had pushed the Fermi level back.", "By this method, the last hole at a charge of +2 and +1 is bound hardly more deeply, if at all, than one that traps itself in the perfect crystal, which gains 1.61 eV with its self-interaction avoided. So it may belong or pass to the host, and those charges may not be stable. The charge +1 is stable by only 0.01 eV, which is within this method's error, so it may not be stable at all. Only the nearest neighbours are listed, so longer bonds may be left out. HSE06 often makes so wide a gap too narrow, by a few tenths of an eV or, in the widest, by over 2 eV, so levels may lie further from one edge or both than is given, and one just inside the true gap may be missed. The edges' error also passes into the formation energies of charged states, and of those with a shallow or localised carrier."]}, "run_times": {"this_property": ["Our DFT code, r²SCAN single point (18 atoms, 40 k-points): 8 s on 4 vCPUs (AMD EPYC).", "Our DFT code, HSE06 single point with band energies (18 atoms, 24 k-points, bands at 2 k-points): 48 s on 16 vCPUs (AMD EPYC).", "Our DFT code, r²SCAN single point with band energies (18 atoms, 72 k-points, bands at 4 k-points): 11 s on 4 vCPUs (AMD EPYC).", "Our DFT code, r²SCAN DFPT Γ-point phonons, permittivity and Born charges with their ground state (18 atoms, 40 k-points, further k-points of its own for the field's response): 30 s on 16 vCPUs (AMD EPYC).", "pydefect, finite-size charge corrections, 19 runs: 2 to 3 s each on 4 vCPUs, summing to 42 s.", "Its runs, timed or not, include those on the perfect crystal, and any on an element, but not those behind its hull of competing phases."]}}